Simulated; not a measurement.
{"material": "K(110) on C-ended W₂C(110) (ζ-Fe₂N structure)", "family": "metal films on conducting carbides and nitrides", "design": {"metal": "K(110)", "substrate": "W2C(110):C"}, "interface": "K(110) on C-ended W₂C(110) (ζ-Fe₂N structure)", "metal_structure": "bcc", "model": "A clean film on a clean face, at 0 K. It is strained to a common cell with at least six of its atoms to a layer, and never to a smaller one or a multiple of that, even where the two lattices match, so it usually meets the face at many different sites. The work of adhesion is the work to part them, or twice the metal's surface energy if that is less. The contact angle follows from it by the Young–Dupré equation.", "method": "r²SCAN+rVV10 with PAW at 450 eV, in the DFT code. The learned potential PET-MAD searched for the face's reconstruction and the film's placing, and DFT relaxed the lowest that it found, with the ceramic's lower half held and the film's outer layers rigid. There is no dipole correction. Each material's crystal and surface energy, and an insulator's band edges, were calculated once beforehand, and aren't among this design's timed runs.", "check_against_measurements": {"summary": "The work of adhesion was compared with published wetting, mostly read at second hand (Samsonov 1980, Xiao 1996, Nicholas 1998, Frage 2002, and others). Nearly all is of liquid drops, whose works were divided by 0.78, the median ratio of the liquids' measured tensions to the calculated surface energies. Only six pairs on these crystals were scored, too few for a verdict. Changes between Ag, Cu, Co and Ni on TiN were 0.89 J/m² off, against 1.68 for predicting none. The one change of substrate was 2.7 J/m² off, against a single doubtful angle for Co on ZrN, so the least change is supported only for a change of metal. On TiN and TiC, Ag, Cu, Co and Sn came out 0.5 to 1.2 J/m² too high. Pairs that reacted in the laboratory or were disputed were left out, though some are allowed here, such as Co on TiC. The angle was not scored, and the height is unchecked. Those six are all on the rock salt structure. Two that were found later, Cu on Mo₂C and Ag on Ti₂SnC, were missed by 0.1 and 0.2 J/m². The second was calculated to wet fully, so its value is just twice silver's surface energy. The other structures are unchecked, as are films of Sb, Bi and compounds.", "properties": {"work of adhesion": {"bar": "missed, with an error in a change of 1.30 J/m² where at most 0.45 was allowed, on 4 independent changes where 8 were needed", "least_change_taken_as_resolved": "1.5 J/m²"}}}, "warnings": ["This face's ending names its highest atoms, or an ionic crystal's highest cation, which needn't make up its whole outer plane."], "caution": "Some of these results are doubtful; see the notes after them.", "work_of_adhesion_J_per_m2": 0.26, "work_to_part_J_per_m2": 1.28, "work_to_part_before_sides_relax_J_per_m2": 1.37, "work_to_part_by_PET_MAD_J_per_m2": 1.06, "given_back_as_sides_relax_J_per_m2": {"film": 0.05, "ceramic": 0.03}, "contact_angle_degrees": 0, "metal_surface_energy_J_per_m2": 0.13, "ceramic_surface_energy_mean_of_both_faces_J_per_m2": 3.34, "first_layer_above_highest_ceramic_atom_angstrom": 1.9, "first_layer_to_nearest_ceramic_atom": {"K–W": {"least_angstrom": 3.52, "mean_angstrom": 3.53, "film_atoms": 6, "film_atoms_near_the_least": 6, "near_means_within_angstrom": 0.35}, "K–C": {"least_angstrom": 2.81, "mean_angstrom": 2.82, "film_atoms": 6, "film_atoms_near_the_least": 6, "near_means_within_angstrom": 0.35}}, "in_the_top_angstrom_of_a_cell_of_the_bare_face": "4 C and 2 W", "area_angstrom2": 119.7, "film_principal_strains": [0.0242, -0.0201], "angle_as_laid_between_film_shortest_in_plane_bond_and_face_shortest_repeat_degrees": 16.5, "k_mesh": [3, 2, 1], "crystals": ["W₂C is indexed in Pbcn, with a = 4.710 Å, b = 6.064 Å, c = 5.195 Å, as DFT relaxed it. It started from the Materials Project's entry mp-2034, which PET-MAD relaxed first."], "structure_relaxed_by_PET_MAD": {"cell_angstrom": [[7.679, -5.195, 0.0], [7.679, 10.39, 0.0], [0.0, 0.0, 34.885]], "elements": ["W", "W", "W", "W", "W", "W", "C", "C", "C", "C", "C", "C", "C", "C", "C", "C", "C", "C", "W", "W", "W", "W", "W", "W", "W", "W", "W", "W", "W", "W", "W", "W", "W", "W", "W", "W", "W", "W", "W", "W", "W", "W", "C", "C", "C", "C", "C", "C", "C", "C", "C", "C", "C", "C", "W", "W", "W", "W", "W", "W", "W", "W", "W", "W", "W", "W", "W", "W", "W", "W", "W", "W", "W", "W", "W", "W", "W", "W", "C", "C", "C", "C", "C", "C", "C", "C", "C", "C", "C", "C", "W", "W", "W", "W", "W", "W", "W", "W", "W", "W", "W", "W", "W", "W", "W", "W", "W", "W", "K", "K", "K", "K", "K", "K", "K", "K", "K", "K", "K", "K", "K", "K", "K", "K", "K", "K", "K", "K", "K", "K", "K", "K"], "positions_angstrom": [[2.978, 3.15, 15.449], [10.658, 3.15, 15.453], [2.978, -2.044, 15.451], [6.814, 4.644, 15.449], [14.493, 4.645, 15.45], [6.814, -0.551, 15.451], [8.783, -1.205, 15.798], [8.78, 3.987, 15.797], [8.782, 9.185, 15.8], [4.946, 3.796, 15.809], [12.625, 3.797, 15.813], [4.947, -1.399, 15.812], [3.639, 1.282, 14.912], [11.317, 1.283, 14.911], [11.316, 6.478, 14.912], [7.48, 1.315, 14.912], [7.478, 6.51, 14.913], [7.479, -3.879, 14.914], [1.718, 0.477, 14.639], [9.398, 0.477, 14.635], [9.397, 5.671, 14.638], [5.56, 2.12, 14.638], [5.559, 7.316, 14.64], [5.559, -3.075, 14.641], [4.368, 4.816, 13.877], [12.047, 4.815, 13.878], [4.368, -0.381, 13.878], [8.205, -2.22, 13.876], [8.204, 2.976, 13.875], [8.205, 8.171, 13.876], [3.219, 2.194, 12.902], [10.898, 2.195, 12.902], [10.898, 7.389, 12.902], [7.058, 0.403, 12.901], [7.058, 5.599, 12.901], [7.058, -4.791, 12.902], [9.697, -0.403, 12.03], [9.697, 4.792, 12.031], [2.018, -0.403, 12.031], [5.859, 3.001, 12.031], [13.538, 3.001, 12.032], [5.859, -2.194, 12.032], [3.955, 3.922, 11.973], [11.634, 3.922, 11.974], [3.955, -1.274, 11.974], [7.795, -1.323, 11.973], [7.795, 3.872, 11.973], [7.795, 9.068, 11.974], [6.626, 1.301, 11.036], [6.626, 6.496, 11.037], [6.626, -3.894, 11.037], [2.787, 1.298, 11.036], [10.466, 1.298, 11.036], [10.466, 6.494, 11.036], [4.703, 0.438, 11.041], [4.703, 5.634, 11.04], [12.382, 5.634, 11.041], [8.542, -3.036, 11.034], [8.542, 2.159, 11.034], [8.542, 7.355, 11.035], [7.377, 4.774, 10.085], [7.377, 9.969, 10.085], [7.377, -0.422, 10.085], [3.537, 3.019, 10.085], [11.216, 3.019, 10.085], [3.537, -2.176, 10.085], [6.082, 2.163, 9.182], [6.082, 7.358, 9.182], [6.082, -3.032, 9.182], [2.242, 0.434, 9.183], [9.921, 0.434, 9.183], [9.921, 5.629, 9.183], [4.942, 4.869, 8.243], [12.62, 4.869, 8.243], [4.942, -0.327, 8.243], [8.781, -2.272, 8.242], [8.781, 2.923, 8.242], [8.781, 8.118, 8.242], [6.859, 3.91, 8.284], [6.859, 9.105, 8.284], [6.859, -1.285, 8.284], [3.019, 3.883, 8.284], [10.698, 3.883, 8.284], [3.019, -1.313, 8.284], [3.2, 1.137, 5.502], [10.879, 1.137, 5.502], [10.879, 6.332, 5.502], [7.039, 1.46, 5.5], [7.039, 6.655, 5.5], [7.039, -3.735, 5.5], [7.689, 0.428, 7.279], [7.689, 5.623, 7.279], [7.689, -4.768, 7.279], [3.85, 2.17, 7.279], [11.529, 2.17, 7.279], [11.529, 7.365, 7.279], [10.107, -0.471, 6.526], [10.107, 4.724, 6.526], [2.428, -0.471, 6.526], [6.268, 3.07, 6.526], [6.268, 8.265, 6.526], [6.268, -2.126, 6.526], [9.094, -3.071, 5.757], [9.094, 2.124, 5.757], [9.094, 7.319, 5.757], [5.256, 0.473, 5.756], [5.256, 5.668, 5.756], [12.934, 5.668, 5.756], [15.527, 2.194, 17.738], [19.381, 0.408, 17.748], [19.384, 5.606, 17.738], [19.375, 10.784, 17.74], [15.534, 7.391, 17.754], [23.227, 7.385, 17.742], [10.849, 2.503, 21.699], [14.697, -0.213, 21.679], [18.254, 2.689, 21.689], [18.391, 7.826, 21.766], [22.095, -0.026, 21.693], [22.207, 5.067, 21.763], [14.529, 2.469, 25.636], [18.369, -0.129, 25.636], [19.648, 4.2, 25.636], [20.928, 8.53, 25.636], [15.809, 6.798, 25.636], [24.768, 5.932, 25.636], [11.97, 1.603, 29.385], [15.809, -0.995, 29.385], [17.089, 3.334, 29.385], [18.369, 7.664, 29.385], [20.928, 0.737, 29.385], [22.208, 5.066, 29.385]]}, "structure_relaxed_by_DFT": {"cell_angstrom": [[7.679, -5.195, 0.0], [7.679, 10.39, 0.0], [0.0, 0.0, 34.885]], "elements": ["W", "W", "W", "W", "W", "W", "C", "C", "C", "C", "C", "C", "C", "C", "C", "C", "C", "C", "W", "W", "W", "W", "W", "W", "W", "W", "W", "W", "W", "W", "W", "W", "W", "W", "W", "W", "W", "W", "W", "W", "W", "W", "C", "C", "C", "C", "C", "C", "C", "C", "C", "C", "C", "C", "W", "W", "W", "W", "W", "W", "W", "W", "W", "W", "W", "W", "W", "W", "W", "W", "W", "W", "W", "W", "W", "W", "W", "W", "C", "C", "C", "C", "C", "C", "C", "C", "C", "C", "C", "C", "W", "W", "W", "W", "W", "W", "W", "W", "W", "W", "W", "W", "W", "W", "W", "W", "W", "W", "K", "K", "K", "K", "K", "K", "K", "K", "K", "K", "K", "K", "K", "K", "K", "K", "K", "K", "K", "K", "K", "K", "K", "K"], "positions_angstrom": [[3.009, 3.158, 15.455], [10.689, 3.158, 15.456], [3.009, -2.036, 15.456], [6.85, 4.638, 15.456], [14.528, 4.64, 15.454], [6.85, -0.556, 15.454], [8.813, -1.196, 15.82], [8.814, 3.998, 15.82], [8.812, 9.194, 15.819], [4.974, 3.8, 15.817], [12.652, 3.801, 15.818], [4.973, -1.393, 15.818], [3.661, 1.3, 14.883], [11.34, 1.3, 14.883], [11.339, 6.496, 14.883], [7.499, 1.302, 14.881], [7.498, 6.497, 14.881], [7.498, -3.892, 14.881], [1.736, 0.453, 14.607], [9.415, 0.453, 14.606], [9.415, 5.648, 14.607], [5.575, 2.152, 14.604], [5.575, 7.348, 14.604], [5.575, -3.043, 14.605], [4.41, 4.816, 13.843], [12.088, 4.816, 13.843], [4.409, -0.379, 13.843], [8.248, -2.212, 13.844], [8.248, 2.983, 13.845], [8.247, 8.178, 13.844], [3.267, 2.17, 12.89], [10.946, 2.17, 12.89], [10.945, 7.366, 12.89], [7.105, 0.431, 12.889], [7.105, 5.626, 12.889], [7.105, -4.763, 12.889], [9.723, -0.409, 12.008], [9.723, 4.786, 12.008], [2.044, -0.409, 12.008], [5.884, 3.01, 12.006], [13.563, 3.01, 12.006], [5.884, -2.185, 12.006], [3.972, 3.917, 11.964], [11.651, 3.917, 11.964], [3.972, -1.278, 11.964], [7.812, -1.318, 11.963], [7.812, 3.877, 11.964], [7.812, 9.072, 11.964], [6.637, 1.297, 11.025], [6.637, 6.492, 11.026], [6.637, -3.898, 11.026], [2.798, 1.301, 11.026], [10.477, 1.301, 11.026], [10.477, 6.496, 11.026], [4.709, 0.436, 11.026], [4.709, 5.631, 11.027], [12.388, 5.631, 11.027], [8.548, -3.033, 11.028], [8.548, 2.162, 11.028], [8.548, 7.357, 11.028], [7.377, 4.774, 10.085], [7.377, 9.969, 10.085], [7.377, -0.422, 10.085], [3.537, 3.019, 10.085], [11.216, 3.019, 10.085], [3.537, -2.176, 10.085], [6.082, 2.163, 9.182], [6.082, 7.358, 9.182], [6.082, -3.032, 9.182], [2.242, 0.434, 9.183], [9.921, 0.434, 9.183], [9.921, 5.629, 9.183], [4.942, 4.869, 8.243], [12.62, 4.869, 8.243], [4.942, -0.327, 8.243], [8.781, -2.272, 8.242], [8.781, 2.923, 8.242], [8.781, 8.118, 8.242], [6.859, 3.91, 8.284], [6.859, 9.105, 8.284], [6.859, -1.285, 8.284], [3.019, 3.883, 8.284], [10.698, 3.883, 8.284], [3.019, -1.313, 8.284], [3.2, 1.137, 5.502], [10.879, 1.137, 5.502], [10.879, 6.332, 5.502], [7.039, 1.46, 5.5], [7.039, 6.655, 5.5], [7.039, -3.735, 5.5], [7.689, 0.428, 7.279], [7.689, 5.623, 7.279], [7.689, -4.768, 7.279], [3.85, 2.17, 7.279], [11.529, 2.17, 7.279], [11.529, 7.365, 7.279], [10.107, -0.471, 6.526], [10.107, 4.724, 6.526], [2.428, -0.471, 6.526], [6.268, 3.07, 6.526], [6.268, 8.265, 6.526], [6.268, -2.126, 6.526], [9.094, -3.071, 5.757], [9.094, 2.124, 5.757], [9.094, 7.319, 5.757], [5.256, 0.473, 5.756], [5.256, 5.668, 5.756], [12.934, 5.668, 5.756], [15.543, 2.138, 17.715], [19.383, 0.469, 17.715], [19.406, 5.668, 17.721], [19.404, 10.854, 17.714], [15.566, 7.325, 17.72], [23.249, 7.314, 17.712], [10.883, 2.493, 21.71], [14.733, -0.246, 21.679], [18.232, 2.732, 21.69], [18.387, 7.822, 21.804], [22.08, -0.027, 21.7], [22.223, 5.069, 21.783], [14.534, 2.474, 25.614], [18.373, -0.124, 25.614], [19.653, 4.206, 25.614], [20.933, 8.535, 25.614], [15.813, 6.803, 25.614], [24.772, 5.938, 25.614], [11.974, 1.608, 29.363], [15.813, -0.99, 29.363], [17.093, 3.34, 29.363], [18.373, 7.669, 29.363], [20.933, 0.742, 29.363], [22.212, 5.072, 29.363]]}, "work_of_adhesion_is_capped": "The calculated work to part is larger than the metal's own work of cohesion, so the work of adhesion is the latter. The work to part is the interface's, and a margin of under about 0.1 J/m² doesn't settle which would break first.", "notes_on_the_results": {"warnings": ["The first layer's atoms have moved sideways against one another by 1.3 Å in rms, so that layer has turned or rearranged under the rest of the film, and the results are for that structure. In PET-MAD this placing takes 1.06 J/m² to part, against a median of 1.06 for all 16."]}, "run_times": ["search of a film's placings with PET-MAD (132 atoms): 90 s on 16 vCPUs (AMD EPYC).", "r²SCAN+rVV10 relaxation of a slab, 5 runs (24 to 132 atoms): 15 to 216 s each on 16 vCPUs (AMD EPYC)."]}